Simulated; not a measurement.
{"title": "Co-reactant's ligand exchange, on β-Si₃N₄(0001) with 6.0 NH₂ and 6.0 NH per nm²: first Ti(NMe₂)₄ binds at N–H and loses NMe₂ as HNMe₂; and in this step NH₃ replaces the grafted group's NMe₂ with NH₂, releasing HNMe₂", "sort": "co-reactant's ligand exchange", "process": "Steps of this sort occur in a co-reactant's half-cycle of atomic layer deposition. These molecules and this surface are one of many combinations that were calculated for comparison, and need not be a working process.", "equation": "N–Ti(NMe₂)₃* + NH₃ → N–Ti(NH₂)(NMe₂)₂* + HNMe₂", "notation": "A star marks what is bound to the surface. The atoms before a grafted atom count the surface's hydrogens that its ligands have taken, and it may be bonded to more. NMe₂ is dimethylamido.", "surface": "β-Si₃N₄(0001) with 6.0 NH₂ and 6.0 NH per nm², carrying the product of N–H* + Ti(NMe₂)₄ → N–Ti(NMe₂)₃* + HNMe₂. Its Ti atom is bonded to one NH of the face's own", "molecules": ["Ti(NMe₂)₄, tetrakis(dimethylamido)titanium (TDMAT)", "NH₃, ammonia", "HNMe₂, dimethylamine"], "series": [{"series": "on several surfaces: first Ti(NMe₂)₄ binds at X–H and loses NMe₂ as HNMe₂; and in this step NH₃ replaces the grafted group's NMe₂ with NH₂, releasing HNMe₂", "what_changes": "the surface", "here": "β-Si₃N₄(0001) with 6.0 NH₂ and 6.0 NH per nm²"}, {"series": "on β-Si₃N₄(0001) with 6.0 NH₂ and 6.0 NH per nm²: first M(NMe₂)₄ binds at N–H and loses NMe₂ as HNMe₂; and in this step NH₃ replaces the grafted group's NMe₂ with NH₂, releasing HNMe₂", "what_changes": "the central atom M", "here": "Ti"}, {"series": "on β-Si₃N₄(0001) with 6.0 NH₂ and 6.0 NH per nm²: first TiL₄ binds at N–H and loses L as HL; and in this step NH₃ replaces the grafted group's L with NH₂, releasing HL", "what_changes": "the ligand L", "here": "NMe₂"}, {"series": "on β-Si₃N₄(0001) with 6.0 NH₂ and 6.0 NH per nm²: first Ti(NMe₂)₄ binds at N–H and loses NMe₂ as HNMe₂; and in this step HY replaces the grafted group's NMe₂ with Y, releasing HNMe₂", "what_changes": "the molecule HY", "here": "NH₃"}, {"series": "on β-Si₃N₄(0001) with 6.0 NH₂ and 6.0 NH per nm²: first Ti(NMe₂)₄ binds at N–H and loses NMe₂ as HNMe₂; and in this step NH₃ replaces the grafted group's NMe₂ with NH₂, releasing HNMe₂, with or without a helper, whose own adsorption counts in energies from the gas", "what_changes": "the helping molecule", "here": "none"}, {"series": "on β-Si₃N₄(0001) with 6.0 NH₂ and 6.0 NH per nm²: NH₃ replaces one NMe₂ of grafted Ti(NMe₂)₄ after another", "what_changes": "the number of ligands already replaced", "here": 0}], "method": {"slab": "The slab was cut from the bulk crystal, with five atomic planes. Its lowest layers are held at the bulk's places, and their cut bonds are capped with H. Its top was annealed with the learned potential PET-MAD-S 1.6, and r²SCAN+rVV10 then chose among several forms. The cell has r²SCAN+rVV10's own lattice constants. The crystal's own narrow channels run straight through the slab, to its held back. For this record DFT relaxed all but the 60 held atoms of the slab's 186 (TiSi₄₅C₆H₆₂N₇₂), in a periodic cell of 13.16 by 13.16 Å at 120° (1.50 nm²) that is 27.5 Å high.", "dft": "Plane-wave PAW DFT in our DFT code, with a cutoff of 510 eV (around which the plane waves fade out), the Γ point alone, Gaussian smearing of 0.01 eV and a dipole correction. Each gas is one molecule in a box, at the same cutoff. Structures were converged on r²SCAN+rVV10's own forces, to 0.03 eV/Å unless a doubt says otherwise, by our optimiser, in which a learned potential only chooses the next point. Each energy is then a single point with a search for lower electronic states, magnetic ones included. The values in HSE06-D3(BJ), rev-vdW-DF2, RPBE and ωB97M-V are such single points on r²SCAN+rVV10's structures, and not those methods' own minima or saddles. RPBE has no dispersion term, so can put a state that dispersion binds, as it does a large adsorbed molecule, far too high.", "search": "Paths were searched with the potential PET-MAD (PET-MAD-S 1.6, learned from r²SCAN without spin), with D3(BJ) added. From 12 choices of reacting atoms it relaxed 212 poses with the bonds half made, tried to climb from 32 of them to saddles, and drove the bonds from 20 other starts, and found 38 paths, repeats included. The choices were of these sorts: at the grafted Ti, with the molecule's hydrogen going straight to the NMe₂; at the grafted Ti, with the molecule's proton passed on by an NH₂ bonded to one Si; at the grafted Ti, with the molecule's proton passed on by an NH bonded to two Si; at the grafted Ti, with the molecule's proton passed on by an NH bonded to one Si and one Ti. A second learned potential made 160 further searches for saddles and relaxed 200 poses of the adsorbed gas. The path that is given began as the second potential's proposal. 7 of the lowest paths were then tried in DFT. The record gives one that runs downhill from the gas if there is one, and otherwise the lowest, preferring those without side reactions. Each saddle has a negative curvature in DFT, and was followed down on both sides. A lower path, or another reaction altogether, may exist. Any barrier between the gas and the path's start wasn't searched for in DFT.", "clusters": "A value “on a cluster” is the slab's in ωB97M-V, plus the named method's less ωB97M-V's on C2H15N5Ti, which is cut from each structure around the reacting atoms, with H on its 5 cut bonds. A gas is its own cluster. Those runs are our DFT code's, all-electron and scalar-relativistic, with the functionals in x2c-TZVPPall with added diffuse functions, and with no counterpoise correction. CCSD(T) is on restricted Hartree–Fock orbitals, with a frozen core and frozen natural orbitals, in x2c-TZVPPall, and MP2 adds the step to x2c-QZVPPall with diffuse functions, without extrapolating. Whatever the cluster leaves out, such as most of a molecule's binding by dispersion, stays the hybrid's. As a test of the cut, the change from r²SCAN+rVV10 to ωB97M-V in the barrier differs by 0.02 eV between cluster and slab, or 2% of that value.", "zero_point_terms": "They are harmonic, from the vibrations of 18 atoms at and around the reacting bonds, with all the others held. Each is for r²SCAN+rVV10's own states, and needn't suit a method whose value is between others.", "warnings": "The optimiser's points go through the program's interface for dynamics, which can warn of a trajectory's energy whenever the search jumps to an unrelated structure. A real change of electronic state at a given structure shows against its single point, and is then listed as a doubt."}, "known_errors": ["This sort of step missed our check against measurements. Against 4 measured apparent activation energies, of silanes with silica's OH and of water with Al–CH₃, with zero-point terms added, r²SCAN+rVV10 was off by 0.27 eV on average (31% of their mean size), and too low in 2. On the same structures the error was 0.26 eV (30%) in HSE06-D3(BJ), 0.28 eV (33%) in rev-vdW-DF2, 0.48 eV (56%) in RPBE. Of 5 differences over 0.3 eV between those cases, r²SCAN+rVV10 had the right sign in 3, and was off by 0.45 eV (55%) on average. One reference was measured in supercritical CO₂, and one is our slope through two measured rates. No barrier of a metal precursor, or on a nitride, was checked. As a rough test of energies, one molecule's ligand exchanges in r²SCAN+rVV10 released this share of a whole cycle's measured heat, which includes the film's condensation: 72% for Al₂O₃.", "In 97 random steps of this kind, searched with one potential, a second search with twice the tries found a path more than 0.1 eV lower, or one with no barrier, in 16, where barriers averaged 0.9 eV. Three slower ones hadn't ended, and neither search can find a mechanism that wasn't among its routes.", "On our structures, mostly of non-metals, VASP's single points repeated 133 of r²SCAN+rVV10's barriers to 0.008 eV on average (1% of their mean size), and 159 reaction energies to 0.012 eV (1%). A finer k-mesh moved such values by under 0.01 eV on average (under 1%), and by 0.17 eV at most.", "Energies are electronic ones, extrapolated to no smearing, with no zero-point, thermal or entropy terms and no spin–orbit coupling. They hold for this slab and coverage, and the slab's size wasn't varied for this case."], "doubts": ["Some of these results are doubtful; see the notes after them."], "reacting_bonds": {"site_and_mechanism": "at the grafted Ti, with the molecule's hydrogen going straight to the NMe₂", "bonds_to_form": ["H188–N170", "Ti159–N187"], "bonds_to_break": ["N187–H188"], "bonds_free_to_break_or_stay": ["Ti159–N170"]}, "outcome": "One saddle was found on the path.", "values": [{"quantity": "barrier", "definition": "The energy of the saddle less that of the adsorbed complex. The path itself starts 0.12 eV above the latter, and no barrier between those two was calculated.", "eV": {"r²SCAN+rVV10": 0.85, "CCSD(T) on a cluster": 0.98, "HSE06-D3(BJ)": 0.81, "rev-vdW-DF2": 0.79, "RPBE": 0.78, "ωB97M-V": 0.94}, "agreement": "The slab's 4 methods with dispersion span 0.15 eV, or 18% of r²SCAN+rVV10's value.", "zero_point_term_to_add_eV": {"r²SCAN+rVV10": -0.17}}, {"quantity": "saddle's energy from the gas", "definition": "The energy of the saddle less that of the reactants apart. It's negative where the saddle lies below the gas's level.", "eV": {"r²SCAN+rVV10": 0.42, "CCSD(T) on a cluster": 0.59, "HSE06-D3(BJ)": 0.47, "rev-vdW-DF2": 0.47, "RPBE": 1.01, "ωB97M-V": 0.59}, "agreement": "The slab's 4 methods with dispersion agree on the sign, and span 0.17 eV, or 40% of r²SCAN+rVV10's value. RPBE, without dispersion, has the same sign as r²SCAN+rVV10.", "zero_point_term_to_add_eV": {"r²SCAN+rVV10": -0.05}}, {"quantity": "reverse barrier", "definition": "The energy of the saddle less that of the path's end.", "eV": {"r²SCAN+rVV10": 0.23, "CCSD(T) on a cluster": 0.33, "HSE06-D3(BJ)": 0.23, "rev-vdW-DF2": 0.22, "RPBE": 0.27, "ωB97M-V": 0.35}, "agreement": "The slab's 4 methods with dispersion span 0.13 eV, or 57% of r²SCAN+rVV10's value.", "zero_point_term_to_add_eV": {"r²SCAN+rVV10": -0.13}}, {"quantity": "largest rise", "definition": "Each method's own largest rise from one state to a later one, between the reactants and the products, among the states that it calculated. In r²SCAN+rVV10 it's from the adsorbed complex to the saddle.", "eV": {"r²SCAN+rVV10": 0.85, "CCSD(T) on a cluster": 0.98, "HSE06-D3(BJ)": 0.81, "rev-vdW-DF2": 0.79, "RPBE": 1.01, "ωB97M-V": 0.94}, "agreement": "The slab's 4 methods with dispersion span 0.15 eV, or 18% of r²SCAN+rVV10's value.", "zero_point_term_to_add_eV": {"r²SCAN+rVV10": -0.17}}, {"quantity": "adsorption energy", "definition": "The energy of the adsorbed complex less that of the reactants apart. It's negative where the gas binds, before it reacts. Only places near the reacting sites were searched.", "eV": {"r²SCAN+rVV10": -0.43, "CCSD(T) on a cluster": -0.39, "HSE06-D3(BJ)": -0.34, "rev-vdW-DF2": -0.33, "RPBE": 0.23, "ωB97M-V": -0.34}, "agreement": "The slab's 4 methods with dispersion agree on the sign, and span 0.10 eV, or 23% of r²SCAN+rVV10's value. RPBE, without dispersion, has the opposite sign to r²SCAN+rVV10.", "zero_point_term_to_add_eV": {"r²SCAN+rVV10": 0.12}}, {"quantity": "reaction energy", "definition": "The energy of the products apart less that of the reactants apart. It's negative where the step releases energy. The surface after was relaxed from this path's end, and may not be in its lowest form.", "eV": {"r²SCAN+rVV10": 0.01, "CCSD(T) on a cluster": 0.08, "HSE06-D3(BJ)": -0.04, "rev-vdW-DF2": -0.02, "RPBE": -0.39, "ωB97M-V": -0.01}, "agreement": "The slab's 4 methods with dispersion lie on both sides of zero, and span 0.05 eV.", "zero_point_term_to_add_eV": {"r²SCAN+rVV10": 0.03}}, {"quantity": "reaction energy before anything leaves", "definition": "The energy of the path's end less that of the reactants apart.", "eV": {"r²SCAN+rVV10": 0.19, "CCSD(T) on a cluster": 0.25, "HSE06-D3(BJ)": 0.24, "rev-vdW-DF2": 0.25, "RPBE": 0.75, "ωB97M-V": 0.24}, "agreement": "The slab's 4 methods with dispersion agree on the sign, and span 0.06 eV, or 32% of r²SCAN+rVV10's value. RPBE, without dispersion, has the same sign as r²SCAN+rVV10.", "zero_point_term_to_add_eV": {"r²SCAN+rVV10": 0.08}}, {"quantity": "desorption energy of what leaves", "definition": "The energy of the products apart less that of the path's end. It includes the surface's relaxation afterwards, and no barrier to it was searched for.", "eV": {"r²SCAN+rVV10": -0.18, "CCSD(T) on a cluster": -0.17, "HSE06-D3(BJ)": -0.28, "rev-vdW-DF2": -0.26, "RPBE": -1.14, "ωB97M-V": -0.25}, "agreement": "The slab's 4 methods with dispersion agree on the sign, and span 0.10 eV, or 56% of r²SCAN+rVV10's value. RPBE, without dispersion, has the same sign as r²SCAN+rVV10.", "zero_point_term_to_add_eV": {"r²SCAN+rVV10": -0.05}}], "rate_constants": {"about": "log₁₀ of rates in s⁻¹ over one saddle at one site, by harmonic transition-state theory. Each takes its method's energies, and r²SCAN+rVV10's quantum vibrations of the atoms that the zero-point terms cover, with those under 50 cm⁻¹ raised to that. The spread is that of the methods with dispersion. It isn't the whole error, since tunnelling, other paths, anharmonic motion and the other atoms' entropy are left out. None is given where a barrier is too low for the theory, or from a molecule that the method binds by under 3kT. They haven't been checked against measurements, and aren't rates of growth or etching.", "tables": [{"of": "From the gas over the saddle. It's for a free site and an ideal gas at 1 Torr, and holds while adsorbed molecules mostly desorb again. None is given where they would mostly fill the site.", "rates": [{"celsius": 100, "log10_per_second": {"r²SCAN+rVV10": -2.5, "CCSD(T) on a cluster": -4.8, "HSE06-D3(BJ)": -3.3, "rev-vdW-DF2": -3.2, "RPBE": -10.6, "ωB97M-V": -4.9}, "spread_in_decades": 2.4}, {"celsius": 200, "log10_per_second": {"r²SCAN+rVV10": -1.5, "CCSD(T) on a cluster": -3.3, "HSE06-D3(BJ)": -2.1, "rev-vdW-DF2": -2.0, "RPBE": -7.8, "ωB97M-V": -3.3}, "spread_in_decades": 1.8}, {"celsius": 300, "log10_per_second": {"r²SCAN+rVV10": -0.8, "CCSD(T) on a cluster": -2.3, "HSE06-D3(BJ)": -1.3, "rev-vdW-DF2": -1.2, "RPBE": -6.0, "ωB97M-V": -2.3}, "spread_in_decades": 1.5}, {"celsius": 400, "log10_per_second": {"r²SCAN+rVV10": -0.3, "CCSD(T) on a cluster": -1.5, "HSE06-D3(BJ)": -0.7, "rev-vdW-DF2": -0.6, "RPBE": -4.7, "ωB97M-V": -1.6}, "spread_in_decades": 1.3}]}, {"of": "From the adsorbed complex over the saddle. The molecule can desorb instead, so this doesn't rank gases by how readily they react.", "rates": [{"celsius": 100, "log10_per_second": {"r²SCAN+rVV10": 3.7, "CCSD(T) on a cluster": 2.0, "HSE06-D3(BJ)": 4.2, "rev-vdW-DF2": 4.4, "RPBE": null, "ωB97M-V": 2.5}, "spread_in_decades": 2.4}, {"celsius": 200, "log10_per_second": {"r²SCAN+rVV10": 5.7, "CCSD(T) on a cluster": 4.3, "HSE06-D3(BJ)": 6.1, "rev-vdW-DF2": 6.3, "RPBE": null, "ωB97M-V": 4.8}, "spread_in_decades": 2.0}, {"celsius": 300, "log10_per_second": {"r²SCAN+rVV10": 7.0, "CCSD(T) on a cluster": 5.9, "HSE06-D3(BJ)": 7.3, "rev-vdW-DF2": 7.5, "RPBE": null, "ωB97M-V": 6.3}, "spread_in_decades": 1.6}, {"celsius": 400, "log10_per_second": {"r²SCAN+rVV10": 8.0, "CCSD(T) on a cluster": 7.0, "HSE06-D3(BJ)": 8.2, "rev-vdW-DF2": 8.4, "RPBE": null, "ωB97M-V": 7.3}, "spread_in_decades": 1.4}]}]}, "notes": ["A separate search over sites and conformers found no product of this equation alone that lies more than 0.05 eV below this path's."], "states": {"about": "All of these are r²SCAN+rVV10's, unless a key names another method. An atom's number is its place in the cell, and a bonded neighbour is any atom within about 1.3 times the sum of the covalent radii, which at a saddle can be a mere contact. Energies count from the surface before the step, with any arriving gas far away. An imaginary wavenumber is from DFT's curvature along a direction that the optimiser's model gave, so its size is a lower limit. Stiff vibrations are the harmonic ones above 1300 cm⁻¹, of the atoms around the reacting bonds alone. A slab's gap and edges are those of the whole thin slab at its k-points, surface states and underside included, so they aren't the material's own. Where a molecule has no bound empty level, its LUMO is a state of its box. The dipole is the whole cell's, and is positive where its positive end is on top.", "in_order": [{"state": "the surface before the step", "is": "a minimum", "lengths_Å": {"Ti159–N170": 1.9}, "bonded_neighbours_Å": {"Ti159": "N170 1.90, N179 1.91, N134 1.93, N161 1.95", "N170": "C169 1.44, C171 1.45, Ti159 1.90"}, "bader_charges_e": {"Ti159": 2.09, "N170": -1.21}, "gap_eV": {"r²SCAN+rVV10": 2.84, "HSE06-D3(BJ)": 3.92}, "band_edges_from_the_vacuum_eV": {"r²SCAN+rVV10": {"highest_filled": -4.2, "lowest_empty": -1.36}, "HSE06-D3(BJ)": {"highest_filled": -4.8, "lowest_empty": -0.88}}, "dipole_e_Å": 0.8}, {"state": "the arriving gas", "is": "a molecule of NH₃", "lengths_Å": {"N187–H188": 1.01}, "stiff_vibrations_per_cm": [1669, 1671, 3472, 3592, 3593], "bonded_neighbours_Å": {"N187": "H189 1.01, H188 1.01, H190 1.01", "H188": "N187 1.01"}, "bader_charges_e": {"N187": -1.05, "H188": 0.35}, "homo_lumo_gap_eV": {"r²SCAN+rVV10": 6.23, "HSE06-D3(BJ)": 6.76}}, {"state": "the adsorbed complex", "is": "a minimum off the path, the lowest that was found with the gas whole, which may lie at another site", "energy_eV": -0.43, "lengths_Å": {"N187–H188": 1.02, "N187–Ti159": 2.34, "H188–N150": 2.12}, "bonded_neighbours_Å": {"N150": "H153 1.01, H156 1.01, Si91 1.73", "Ti159": "N179 1.94, N170 1.94, N161 1.98, N134 1.98, N187 2.34", "N187": "H189 1.01, H190 1.02, H188 1.02, Ti159 2.34", "H188": "N187 1.02"}, "bader_charges_e": {"N150": -1.58, "Ti159": 2.13, "N187": -1.16, "H188": 0.41, "sum over the atoms from the gas": 0.03}, "gap_eV": {"r²SCAN+rVV10": 2.94, "HSE06-D3(BJ)": 3.98}, "dipole_e_Å": 0.51}, {"state": "the path's start", "is": "a minimum", "energy_eV": -0.3, "lengths_Å": {"H188–N170": 2.65, "Ti159–N187": 2.37, "N187–H188": 1.01, "Ti159–N170": 1.96}}, {"state": "the saddle", "is": "a saddle", "energy_eV": 0.42, "lengths_Å": {"H188–N170": 1.28, "Ti159–N187": 2.19, "N187–H188": 1.29, "Ti159–N170": 2.22}, "angles_deg": {"N187–H188–N170": 147, "Ti159–N170–H188": 72, "H188–N187–Ti159": 73, "N170–Ti159–N187": 68}, "imaginary_wavenumber_per_cm": 1097, "bonded_neighbours_Å": {"Ti159": "N179 1.91, N161 1.93, N134 1.94, N187 2.19, N170 2.22", "N170": "H188 1.28, C169 1.45, C171 1.45, Ti159 2.22", "N187": "H189 1.01, H190 1.02, H188 1.29, Ti159 2.19", "H188": "N170 1.28, N187 1.29"}, "bader_charges_e": {"Ti159": 2.13, "N170": -1.2, "N187": -1.3, "H188": 0.49}, "gap_eV": {"r²SCAN+rVV10": 2.82, "HSE06-D3(BJ)": 3.92}, "dipole_e_Å": 0.6}, {"state": "the path's end", "is": "a minimum", "energy_eV": 0.19, "lengths_Å": {"H188–N170": 1.03, "Ti159–N187": 2.01, "N187–H188": 1.93, "Ti159–N170": 2.48}, "bonded_neighbours_Å": {"Ti159": "N179 1.92, N134 1.93, N161 1.96, N187 2.01, N170 2.48", "N170": "H188 1.03, C169 1.46, C171 1.46, Ti159 2.48", "N187": "H189 1.01, H190 1.01, Ti159 2.01", "H188": "N170 1.03"}, "bader_charges_e": {"Ti159": 2.13, "N170": -1.13, "N187": -1.31, "H188": 0.42}, "gap_eV": {"r²SCAN+rVV10": 2.85, "HSE06-D3(BJ)": 3.93}, "dipole_e_Å": 0.84}, {"state": "the surface after the step", "is": "a minimum", "lengths_Å": {"Ti159–N187": 1.91}, "stiff_vibrations_per_cm": [1514, 3372, 3446, 3586], "bonded_neighbours_Å": {"Ti159": "N179 1.89, N187 1.91, N161 1.92, N134 1.93", "N187": "H189 1.01, H190 1.02, Ti159 1.91"}, "bader_charges_e": {"Ti159": 2.11, "N187": -1.3}, "gap_eV": {"r²SCAN+rVV10": 2.97, "HSE06-D3(BJ)": 4.07}, "band_edges_from_the_vacuum_eV": {"r²SCAN+rVV10": {"highest_filled": -4.29, "lowest_empty": -1.32}, "HSE06-D3(BJ)": {"highest_filled": -4.89, "lowest_empty": -0.82}}, "dipole_e_Å": 0.73}, {"state": "the leaving gas", "is": "a molecule of C₂H₇N", "lengths_Å": {"H188–N170": 1.01}, "bonded_neighbours_Å": {"N170": "H188 1.01, C171 1.45, C169 1.45", "H188": "N170 1.01"}, "bader_charges_e": {"N170": -1.03, "H188": 0.34}, "homo_lumo_gap_eV": {"r²SCAN+rVV10": 5.15, "HSE06-D3(BJ)": 5.61}}]}, "structures": {"about": "Positions in Å of the reacting groups and the atoms that hold them, with the vacuum along +z. The slab is periodic in its plane, so two bonded atoms may be printed a cell apart. The minima and saddles are r²SCAN+rVV10's.", "the path's start": "N134 1.96 9.01 14.53; Ti159 2.14 9.43 16.46; N161 3.95 8.80 16.81; C169 2.27 12.41 17.04; N170 2.46 11.06 17.50; C171 2.58 11.00 18.93; H172 2.23 12.44 15.95; H173 3.09 13.07 17.36; H174 1.34 12.86 17.44; H175 2.75 9.98 19.27; H176 3.41 11.63 19.30; H177 1.66 11.37 19.44; N179 1.31 8.02 17.49; N187 0.00 10.45 16.31; H188 -0.17 10.79 17.25; H189 -0.81 9.89 16.06; H190 -0.03 11.26 15.68", "the saddle": "N134 1.90 8.93 14.50; Ti159 1.92 9.29 16.40; N161 3.78 9.00 16.84; C169 2.53 12.33 17.41; N170 1.99 11.04 17.76; C171 2.08 10.77 19.18; H172 2.36 12.54 16.35; H173 3.62 12.42 17.58; H174 2.06 13.14 17.98; H175 1.51 9.87 19.42; H176 3.11 10.60 19.52; H177 1.67 11.60 19.77; N179 1.20 7.82 17.40; N187 0.01 10.37 16.46; H188 0.80 10.94 17.31; H189 -0.79 9.89 16.86; H190 -0.32 10.97 15.71", "the path's end": "N134 1.92 8.92 14.47; Ti159 1.84 9.40 16.35; N161 3.74 9.19 16.81; C169 2.66 12.71 17.55; N170 2.07 11.39 17.81; C171 2.17 11.00 19.22; H172 2.49 12.99 16.51; H173 3.74 12.70 17.73; H174 2.22 13.48 18.20; H175 1.58 10.10 19.38; H176 3.20 10.78 19.48; H177 1.80 11.79 19.89; N179 1.21 7.94 17.42; N187 0.04 10.31 16.35; H188 1.08 11.41 17.54; H189 -0.66 10.09 17.05; H190 -0.35 10.98 15.70"}, "notes_on_the_results": {"doubts": ["The products apart lie below the path's end, so the surface or the molecule has rearranged, and the desorption energy is no plain binding energy."]}, "run_times": ["search for the lowest product with the learned potential PET-MAD and D3(BJ), 2 runs (190 to 196 atoms): 879 to 974 s each on 16 vCPUs (AMD EPYC, Intel Xeon).", "first guesses at the step's saddles with the learned potential PET-MAD and D3(BJ), 2 runs (190 to 196 atoms): 728 to 1,262 s each on 16 vCPUs (AMD EPYC, Intel Xeon).", "relaxations with a learned potential, and not DFT, 3 runs (180 to 190 atoms): 67 to 94 s each on one shared H100.", "checks of the proposed structures with the learned potential PET-MAD and D3(BJ), 3 runs (190 to 196 atoms): 91 to 829 s each on 8 vCPUs (AMD EPYC, Intel Xeon).", "r²SCAN+rVV10 relaxation in our DFT code, with the learned potential PET-MAD choosing the steps, 17 runs (159 to 190 atoms): 33 to 218 s each on 16 vCPUs (AMD EPYC, Intel Xeon).", "r²SCAN+rVV10 single point in our DFT code, with a search for lower electronic states, 20 runs (159 to 190 atoms): 46 to 155 s each on 16 vCPUs (AMD EPYC, Intel Xeon).", "r²SCAN+rVV10 relaxation of a molecule in our DFT code, with the learned potential PET-MAD choosing the steps (37 atoms): 38 s on 16 vCPUs (AMD EPYC).", "r²SCAN+rVV10 single point of a molecule in our DFT code, with a search for lower electronic states (37 atoms): 40 s on 16 vCPUs (AMD EPYC).", "search for the step's paths with the learned potential PET-MAD and D3(BJ) (190 atoms): 7,637 s on 16 vCPUs (Intel Xeon).", "searches for saddles and their ends with a learned potential, and not DFT, 3 runs (190 atoms): 38 to 484 s each on one shared H100.", "turning groups about their bonds, with no energies: 3 s on 4 vCPUs (AMD EPYC).", "r²SCAN+rVV10 relaxation of a molecule in our DFT code, with the learned potential PET-MAD choosing the steps, 3 runs (4 to 10 atoms): 14 to 37 s each on 8 vCPUs (AMD EPYC).", "r²SCAN+rVV10 single point of a molecule in our DFT code, with a search for lower electronic states, 3 runs (4 to 10 atoms): 14 to 36 s each on 8 vCPUs (AMD EPYC, Intel Xeon).", "r²SCAN+rVV10 search for saddles and their ends in our DFT code, with the learned potential PET-MAD choosing the steps (190 atoms): 1,393 s on 16 vCPUs (AMD EPYC).", "rev-vdW-DF2 single point of a molecule in our DFT code, with a search for lower electronic states, 2 runs (4 to 10 atoms): 11 to 22 s each on 8 vCPUs (AMD EPYC).", "RPBE single point of a molecule in our DFT code, with a search for lower electronic states, 2 runs (4 to 10 atoms): 7 to 9 s each on 8 vCPUs (AMD EPYC, Intel Xeon).", "HSE06-D3(BJ) single point of a molecule in our DFT code, with a search for lower electronic states, 2 runs (4 to 10 atoms): 15 to 24 s each on 8 vCPUs (AMD EPYC).", "ωB97M-V single point of a molecule in our DFT code, with a search for lower electronic states, 2 runs (4 to 10 atoms): 38 to 66 s each on 8 vCPUs (AMD EPYC).", "rev-vdW-DF2 single point in our DFT code, with a search for lower electronic states (186 atoms): 71 s on 16 vCPUs (AMD EPYC).", "RPBE single point in our DFT code, with a search for lower electronic states (186 atoms): 39 s on 16 vCPUs (AMD EPYC).", "HSE06-D3(BJ) single point in our DFT code, with a search for lower electronic states (186 atoms): 15 s on one H200.", "ωB97M-V single point in our DFT code, with a search for lower electronic states (186 atoms): 26 s on one H200.", "rev-vdW-DF2 single points on 4 structures in our DFT code, with a search for lower electronic states (190 atoms): 270 s on 16 vCPUs (AMD EPYC).", "RPBE single points on 4 structures in our DFT code, with a search for lower electronic states (190 atoms): 125 s on 16 vCPUs (AMD EPYC).", "HSE06-D3(BJ) single points on 4 structures in our DFT code, with a search for lower electronic states (190 atoms): 65 s on one H100.", "ωB97M-V single points on 4 structures in our DFT code, with a search for lower electronic states (190 atoms): 126 s on one H200.", "r²SCAN+rVV10 force constants by finite differences in our DFT code, 5 runs (180 to 190 atoms): 809 to 1,253 s each on 16 vCPUs (AMD EPYC, Intel Xeon).", "r²SCAN+rVV10 force constants by finite differences in our DFT code, 2 runs (4 to 10 atoms): 47 to 217 s each on 8 vCPUs (AMD EPYC).", "single points of a molecule or a capped cluster in HSE06-D3(BJ), ωB97M-V, r²SCAN+rVV10, in a triple-zeta basis, in our DFT code, 7 runs (4 to 23 atoms): 4 to 23 s each on 8 vCPUs (AMD EPYC).", "CCSD(T) of a molecule or a capped cluster in a triple-zeta basis, with MP2 in a quadruple-zeta one, in our DFT code, 4 runs (19 to 23 atoms): 100 to 194 s each on 16 vCPUs (AMD EPYC).", "CCSD(T) of a molecule or a capped cluster in a triple-zeta basis, with MP2 in a quadruple-zeta one, in our DFT code, 3 runs (4 to 13 atoms): 5 to 46 s each on 8 vCPUs (AMD EPYC)."]}